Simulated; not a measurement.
{"formula": "C4H14N16O2", "space_group": "P-1", "property": "effective masses", "method": {"name": "r²SCAN+rVV10 without spin–orbit coupling or phonons, as the bare bands' conductivity masses, averaged over each edge's carriers at 300 K", "program": "The DFT code and BoltzTraP2 26.3.1"}, "notes": ["A carrier's mass is the harmonic mean over directions.", "The distance to the next band is the least at one k-point, among the states within 0.1 eV of the edge.", "A density-of-states mass gives the effective density of states at 300 K, and can lie under the conductivity mass where a band isn't parabolic.", "Values are capped at 50 mₑ. A heavier mass is only rough, and the interpolation's noise can make it far too light.", "Coordinates of k are in the reciprocal axes of the conventional cell.", "The remaining notes are on the crystal's structure and ground state.", "In a crystal of molecules, the gap in r²SCAN+rVV10 was typically 35 to 45% narrower than by G₀W₀ in our tests."], "caution": "The crystal's structure or ground state is in some doubt; see the notes after the results.", "structure": {"cell": {"a": 3.484, "b": 8.163, "c": 11.191, "alpha": 102.34, "beta": 98, "gamma": 87.76}, "sites": [["C", "2i", 0.0375, 0.0779, 0.044], ["C", "2i", 0.4481, 0.252, 0.706], ["H", "2i", 0.0851, 0.7677, 0.5021], ["H", "2i", 0.2493, 0.0344, 0.7368], ["H", "2i", 0.3367, 0.2865, 0.8841], ["H", "2i", 0.3118, 0.5549, 0.3481], ["H", "2i", 0.3942, 0.022, 0.5922], ["H", "2i", 0.5369, 0.459, 0.843], ["H", "2i", 0.5173, 0.7131, 0.5609], ["O", "2i", 0.0592, 0.3416, 0.3153], ["N", "2i", -0.031, 0.1035, 0.1619], ["N", "2i", 0.0796, 0.2619, 0.2051], ["N", "2i", 0.1807, 0.2126, 0.0175], ["N", "2i", 0.2072, 0.3302, 0.1207], ["N", "2i", 0.4249, 0.3411, 0.8183], ["N", "2i", 0.3717, 0.7678, 0.4935], ["N", "2i", 0.335, 0.0933, 0.6735], ["N", "2i", 0.431, 0.672, 0.3774]], "relaxed_in": "r²SCAN+rVV10", "starting_structure": "a calculated one from the Materials Cloud three-dimensional crystals database, as copied in the data set Massive Atomic Diversity"}, "values": {"electron_mass_mₑ": 36, "electron_masses_by_direction_mₑ": {"at 7° from a": 17, "at 12° from b": "over 50", "at 12° from the normal to the ab plane": "over 50"}, "electron_density_of_states_mass_mₑ": 18, "effective_density_of_conduction_states_at_300_K_per_cm3": 1.9e+21, "conduction_bottom_at": "zone-boundary point k = (0, 0, 0.5)", "distance_to_the_next_conduction_band_eV": 0.22, "hole_mass_mₑ": 11, "hole_masses_by_direction_mₑ": {"at 2° from a": 4.5, "at 8° from [111]": 26, "at 19° from [1−11]": "over 50"}, "hole_density_of_states_mass_mₑ": 10, "effective_density_of_valence_states_at_300_K_per_cm3": 8.2e+20, "valence_top_at": "zone-boundary point k = (0, 0.5, −0.5)", "distance_to_the_next_valence_band_eV": 0.54}, "ground_state": {"method": "r²SCAN+rVV10", "program": "dft", "energy_above_hull_meV_per_atom": 263, "magnetic_order": "none"}, "notes_on_the_results": {"notes": ["The conduction band comes within 0.02 eV of its bottom at Γ too.", "Electrons, whose edge lies at the zone-boundary point k = (0, 0, 0.5): 17.3 mₑ at 7° from a, 57 at 12° from b and 120 at 12° from the normal to the ab plane, with a harmonic mean of 36.0. Their band comes within 0.02 eV of that edge at Γ, where the gap counts as direct. Their density-of-states mass, with all bands and valleys, is 18.1 mₑ. At the edge's own wavevector, the next band lies 0.36 eV higher. Among the states within 0.1 eV of the edge, that vertical distance falls to about 0.22 eV.", "The valence band comes within 0.02 eV of its top at Γ too.", "Holes, whose edge lies at the zone-boundary point k = (0, 0.5, −0.5): 4.51 mₑ at 2° from a, 26.1 at 8° from [111] and 1300 at 19° from [1−11], with a harmonic mean of 11.5. Their band comes within 0.02 eV of that edge at Γ, where the gap counts as direct. Their density-of-states mass, with all bands and valleys, is 10.3 mₑ. At the edge's own wavevector, the next band lies 0.60 eV lower. Among the states within 0.1 eV of the edge, that vertical distance falls to about 0.54 eV.", "The remaining notes are on the crystal's structure and ground state.", "The crystal's relaxation moved far from the starting structure."], "on_the_method": {"known_error": "We have no test on crystals of molecules or on bands as narrow as its electrons' and holes', whose masses depend strongly on the functional, and whose real carriers often hop as small polarons."}}, "run_times": {"this_property": ["r²SCAN+rVV10 single point with band energies, 4 runs (36 atoms, 36 k-points): from 9 s (bands at 297 k-points) to 26 s (bands at 320 k-points) on 16 vCPUs, summing to 63 s.", "BoltzTraP2, band interpolation and Boltzmann transport (36 atoms, 3 bands, 360 irreducible k-points): 4 s on 4 vCPUs (Intel Xeon).", "Together these used 17 vCPU-minutes."]}}